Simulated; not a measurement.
{"formula": "Ca6Pt2Au", "space_group": "Immm", "property": "optical response and colour of a metal", "method": {"name": "r²SCAN", "program": "dft", "known_error": "In our tests on 21 metals, its reflectance near 633 nm missed the measured one by 4 percentage points in the median, but by 19 to 28 in copper, TiN and AuAl₂, and in an earlier test by 38 in VN."}, "notes": ["The spectrum is that of independent particles, without local fields or spin–orbit coupling. The free electrons' damping isn't calculated, but taken as 0.1 eV. The transitions between bands are smeared by 0.1 eV, and their lifetimes, which would smooth peaks and dips, are left out.", "A reflectance is a flat surface's at normal incidence, and the colour is that of its mirror reflection in daylight. They and ε are means over polarisations. The film is free-standing and has that mean ε, and the sunlight is AM1.5G. The sphere is far smaller than the wavelength, and a value for a range is a mean over photon energy.", "The lowest plasmon is taken as the first energy at which ε₁ rises through zero with an ε₂ under 2, or under 5 if that zero is sharp. The strongest peak of energy loss can lie far higher."], "structure": {"cell": {"a": 4.966, "b": 7.028, "c": 14.856}, "sites": [["Ca", "4g", 0, 0.2422, 0], ["Ca", "8l", 0, 0.2541, 0.33], ["Pt", "4i", 0, 0, 0.1666], ["Au", "2c", 0.5, 0.5, 0]], "relaxed_in": "r²SCAN", "starting_structure": "a calculated one from the Alexandria database"}, "values": {"unscreened_plasma_energy_of_free_electrons_eV": 3.25, "least_unscreened_plasma_energy_over_polarisations_eV": 3.1, "polarisation_of_plasmon_and_onset": "none, as they are those of the mean ε", "lowest_plasmon_eV": 3.29, "interband_onset_eV": null, "width_of_clear_window_above_plasmon_eV": 0.0, "reflectance_percent": {"450 nm": 71, "550 nm": 75, "633 nm": 66, "650 nm": 66}, "permittivity_at_633_nm": {"ε1": -11, "ε2": 17}, "interband_ε2": {"0.5 eV": 14, "0.75 eV": 19, "1 eV": 26, "1.25 eV": 29, "1.5 eV": 28, "2 eV": 16, "3 eV": 2.8, "5 eV": 4.1}, "plasmonic_quality_−ε1/ε2_at_633_nm": 0.64, "colour_CIELAB": {"L*": 89, "a*": -9, "b*": 6, "C*": 11}, "sunlight_absorbed_by_an_opaque_piece_percent": 39, "daylight_through_a_10_nm_film_percent": 38, "width_of_hyperbolic_range_eV": 0.0, "absorption_of_a_small_sphere_in_water_um2_per_um3": {"400 to 700 nm": 51, "700 to 1350 nm": 4.9}, "mean_interband_ε2_from_800_to_2500_nm": 24}, "ground_state": {"method": "r²SCAN", "program": "dft", "energy_above_hull_meV_per_atom": 38, "magnetic_order": "none"}, "notes_on_the_results": {"notes": ["The free electrons' plasma energy is 3.25 eV (3.4 along a, 3.3 along b and 3.1 along c). The mean ε₁ first rises through zero at 0.63 eV, but with an ε₂ of 21 that is too damped to count as a plasmon. The lowest zero that is sharp, or has little loss, is the plasmon at 3.29 eV. By axis, the lowest plasmons are: 3.28 eV (a zero at 0.62 eV is too damped) along a, 3.28 eV (a zero at 0.63 eV is too damped) along b and 3.29 eV (a zero at 0.64 eV is too damped) along c.", "Up to 8 eV, the mean ε₂ of the transitions between bands has local peaks of 30 at 1.4 eV, 2.8 at 3.0 eV, 5.0 at 4.1 eV and 6.0 at 5.2 eV. It is already over 1 at 0.3 eV, the lowest energy that is looked at, so no onset is given. It is over 1 at the plasmon, so no clear window, in which it would stay under 1, opens there.", "Between 0.5 and 5 eV, a small sphere of it in water absorbs with its most prominent peak at 2.76 eV, where its cross-section for each volume is 190 μm² per μm³ and ε is −3.4 + 1.5i. The sphere's plasmon needs ε₁ near −3.5 and a small ε₂."]}, "run_times": {"this_property": ["r²SCAN single point with independent-particle optics (9 atoms, 240 k-points, 120-point k-mesh for the optics, 170 bands, k·p interpolation between the k-points): 1.9 min on 4 vCPUs (AMD EPYC)."]}}